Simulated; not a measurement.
{"property": "adsorption energy beyond DFT", "adsorbate": "TiCl4", "adsorbate_name": "titanium tetrachloride", "adsorbate_formula": "Cl4Ti", "surface": "bare Pt(111)", "series": ["Adsorption of compounds of Ti on bare Pt(111), changing the ligands", "Adsorption of the compounds MCl4 on bare Pt(111), changing the central atom M", "Adsorption of TiCl4 on the close-packed faces of bare metals, changing the metal"], "definition": "The energy of the slab with one adsorbate, less those of the relaxed clean slab and the free adsorbate, so that a negative one means binding. It has no zero-point, thermal or spin–orbit term.", "slab": "The slab was cut from the bulk crystal, with 4 atomic layers. The lowest 2 are held at the bulk's places. Its cell has 64 Pt, and one adsorbate on one side, which is 0.94 per nm².", "structures": "A value beyond DFT is from single points on r²SCAN+rVV10's lattice and structures, and not at its own minimum. The structure with the adsorbate is the lowest found in which it stays whole, from poses that learned potentials proposed. Its Ti is bonded to 2 Pt of the surface; 3 of its Cl are each bonded to 1 Pt of the surface.", "methods": {"RPA": "Exact exchange and the RPA's correlation on PBEsol's orbitals, with PAW, cutoffs of 570 eV for the orbitals and 200 eV for the response, and the DFT code's own corrections for that cutoff and for the mesh. It takes the whole slab, without spin, in a cell 24 Å high, with a shifted 2×2 mesh, and the free adsorbate in a box. The slab has Fermi–Dirac smearing of 0.1 eV.", "the functionals": "Plane-wave PAW DFT, with a dipole correction and Gaussian smearing of 0.2 eV, extrapolated to none. r²SCAN+rVV10 relaxed the slabs at a cutoff of 570 eV with a Γ-centred 3×3 mesh. rev-vdW-DF2 and vdW-DF2 each relaxed the lowest structure and its references again, with no search of its own (so a looser form may be lower in it) and with the slab scaled to its own lattice, at 510 eV (570 for vdW-DF2). The free adsorbate is in a box, at Γ with 0.01 eV of smearing. The DFT code's cutoffs are the middle of a smooth edge, and its single points have its search for lower electronic states. The slab's runs have no spin, and that with the adsorbate was tested for a magnetic state."}, "known_errors": {"beyond DFT": "This sort of face and adsorbate is unchecked against measurements. Against 16 measured energies of NH₃ and small organic molecules on Cu, Ag, Au and Pt, RPA erred by 0.12 eV (18%) on average, and missed our marks for changes between like cases; r²SCAN+rVV10 erred by 0.22 eV (31%) in the same cases. In tests of convergence alone, a finer mesh or a higher response cutoff moved the RPA by 0.01 eV (1%) on average.", "the functionals": "Against 16 measured energies of NH₃ and small organic molecules on Cu, Ag, Au and Pt, r²SCAN+rVV10 failed our check. It missed them by 0.22 eV on average (31% of their mean), always binding too strongly, and changes between like cases by 0.22 eV (42%). The other methods' errors in the energies were 11% in rev-vdW-DF2, 34% in vdW-DF2 and 55% in RPBE (4 cases). None of those adsorbates had Cl or Ti. Against the RPA on its own structures, on Cu, Ru, Mo and TiN, r²SCAN+rVV10 bound molecules more strongly by 0.42 eV on average (44%, in 38 cases), and atoms and radicals by 0.45 eV (12%, in 17). rev-vdW-DF2 did so by 21% and 13%. In 70 random cases, two searches that were at least as thorough as this one differed by over 0.05 eV in five (by up to 1.2 eV, or about 50%), and in a sixth only one of them found a minimum with the molecule whole. So a lower structure is missed in a few per cent or more. In 25 cases, 1.3 to 2 times the area moved the energy by 0.02 eV on average (1%), and 0.19 at most. On ten metallic faces two more held layers moved CO's and O's energies by 0.06 eV on average (2%), and by 0.13 at most."}, "notes": ["The energies here count from the unsheared slab, with the crystal's own stacking."], "doubts": ["Some of these results are doubtful; see the notes after them."], "adsorption_energy_eV": {"RPA": -1.67, "r²SCAN+rVV10": -1.9, "rev-vdW-DF2": -1.46, "vdW-DF2": -0.66}, "agreement": "All the methods agree on the sign.", "structure": {"about": "In Å, from the slab's nearest atom, with z along the outward normal.", "cell_ang": [[11.102, 0.0, 0.0], [-5.551, 9.615, 0.0], [0.0, 0.0, 28.0]], "adsorbate": ["Ti -0.48 -0.82 2.16", "Cl -2.67 0.20 2.35", "Cl -1.65 -2.87 2.40", "Cl 0.32 0.57 3.68", "Cl 1.51 -2.21 2.35"], "nearest_atoms_of_the_slab": ["Pt 0.00 0.00 0.00", "Pt -2.85 -0.03 -0.02", "Pt 1.40 -2.49 -0.02", "Pt -1.46 -2.53 -0.01", "Pt -2.84 -4.91 -0.13", "Pt -1.41 2.38 -0.12", "Pt 2.77 -0.02 -0.12", "Pt 4.15 -2.46 -0.12", "Pt -0.04 -4.92 -0.13", "Pt -4.22 2.37 -0.12", "Pt -4.25 -2.49 -0.12", "Pt 2.76 -4.89 -0.11", "Pt -5.61 -0.05 -0.11"]}, "notes_on_the_results": {"doubts": ["In r²SCAN+rVV10, the DFT code gave the warning unconfirmed_nonmagnetic_state for the slab with the adsorbate."]}, "run_times": ["the RPA on PBEsol's orbitals, in the DFT code, 2 runs (64 to 69 atoms): 206 to 214 s each on one H200.", "the RPA on PBEsol's orbitals, for the free adsorbate, in the DFT code (5 atoms): 21 s on one H200."]}